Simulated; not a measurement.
{"formula": "Mg2Rh2In3", "space_group": "C2/m", "property": "electric field gradients and quadrupole couplings", "method": {"name": "r²SCAN", "program": "dft", "known_error": "In our tests on 74 crystals, 83 quadrupole couplings of various elements lay typically 10% from the measured ones, and within 25% four times in five, though small ones can be far off."}, "notes": ["The gradients are for atoms at rest. Vzz is the tensor's principal value of largest size. A coupling is the size of eQVzz/h, for the isotope's tabulated quadrupole moment Q (Stone, IAEA, INDC(NDS)-0833, 2021). A site's number counts its element's sites in the structure's order.", "Spin–orbit coupling is left out, which can move the gradients at and beside In. In our tests it moved some heavy elements' by next to nothing, and Bi's in Bi₂Se₃ by over half."], "caution": "Some of these results are doubtful; see the notes after them.", "values": {"sites": {"Mg": {"Vzz_1e21_V_per_m2": -1.63, "asymmetry": 0.2, "isotope": "25Mg", "quadrupole_coupling_size_MHz": 7.85, "highest_NQR_line_MHz": 2.34}, "Rh": {"Vzz_1e21_V_per_m2": -6.63, "asymmetry": 0.06}, "In1": {"Vzz_1e21_V_per_m2": 24.6, "asymmetry": 0.69, "Vzz_axis": "at 87° to its shortest bond (to Rh)", "isotope": "115In", "quadrupole_coupling_size_MHz": 459, "highest_NQR_line_MHz": 73.6}, "In2": {"Vzz_1e21_V_per_m2": -10.0, "asymmetry": 0.15, "Vzz_axis": "at 23° to its shortest bond (to Rh)", "isotope": "115In", "quadrupole_coupling_size_MHz": 187, "highest_NQR_line_MHz": 31.1}}}, "structure": {"cell": {"a": 9.698, "b": 4.126, "c": 7.229, "beta": 108.28}, "sites": [["Mg", "4i", 0.3448, 0, 0.1856], ["Rh", "4i", 0.3571, 0, 0.8035], ["In", "2a", 0, 0, 0], ["In", "4i", 0.1342, 0, 0.4539]], "relaxed_in": "r²SCAN", "starting_structure": "a guess, made by putting other elements into another crystal's structure, and relaxing or resizing it with learned potentials"}, "ground_state": {"method": "r²SCAN", "program": "dft", "energy_above_hull_meV_per_atom": 44, "magnetic_order": "none"}, "notes_on_the_results": {"notes": ["By Löwdin's projections, In1's p orbital along the axis of Vzz holds 0.72 electrons, and the two across it 0.87 each on average; In2's p orbital along the axis of Vzz holds 0.88 electrons, and the two across it 0.75 each on average. These counts move charge from anions to cations, so they compare only between sites with like neighbours, and to about 0.03 electron. In our tests an imbalance of under 0.2 electron followed the gradient poorly.", "At Mg and Rh, a coarser mesh of k-points may change the gradient by up to a quarter, or by 0.04 × 10²¹ V/m² where it is small."]}, "run_times": {"this_property": ["r²SCAN single point with electric field gradients, 2 runs (7 atoms): 13 s (1,512 k-points) and 31 s (3,200 k-points) on 16 vCPUs (AMD EPYC).", "r²SCAN single point (7 atoms, 720 k-points): 14 s on 16 vCPUs (AMD EPYC).", "Together these used 15 vCPU-minutes."]}}